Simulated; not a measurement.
{"formula": "AgNbO3", "space_group": "Cmcm", "property": "band gap", "method": {"name": "HSE06, without phonons or spin–orbit coupling, but for the values that name the coupling", "program": "dft", "known_error": "In our tests on 25 oxides of early transition metals to which it gave 2 to 4 eV, HSE06 missed the measured gap, mostly an edge of absorption, by 0.4 eV on average, and was usually too wide."}, "notes": ["Coordinates of k are in the reciprocal axes of the conventional cell.", "The remaining notes are on the crystal's structure and ground state.", "A real form can lie above another if it is made at high pressure or temperature. DFT can also misrank two forms, as r²SCAN puts rutile above anatase, and hcp Co above bcc."], "values": {"band_gap_eV": 2.42, "gap_type": "direct", "valence_top_at": "zone-boundary point k = (0, 1, 0)", "conduction_bottom_at": "zone-boundary point k = (0, 1, 0)", "least_direct_gap_eV": 2.42, "band_gap_with_spin_orbit_eV": 2.36}, "measured": ["Measured on AgNbO3 (phase not stated): band gap 2.7 eV.", "Measured on AgNbO3 (phase not stated): band gap 2.86 eV.", "Measured on AgNbO3 (Pbcm): band gap 2.8 eV (polycrystal, UV-vis absorption).", "Measured on AgNbO3 (phase not stated): band gap 2.9 eV.", "Measured on AgNbO3 (Pbcm): optical gap 2.8 eV (roughly, at an unstated temperature, by optical absorption, on a polycrystal)."], "structure": {"cell": {"a": 7.806, "b": 7.871, "c": 7.885}, "sites": [["Ag", "4c", 0, 0.0043, 0.25], ["Ag", "4c", 0, 0.5061, 0.25], ["Nb", "8d", 0.25, 0.25, 0], ["O", "8e", 0.2091, 0, 0], ["O", "8f", 0, 0.2888, 0.0343], ["O", "8g", 0.2153, 0.7436, 0.25]], "relaxed_in": "r²SCAN", "starting_structure": "a calculated one from the Materials Project"}, "ground_state": {"method": "r²SCAN", "program": "dft", "energy_above_hull_meV_per_atom": 25, "band_gap_eV": 1.41, "magnetic_order": "none"}, "notes_on_the_results": {"notes": ["The gap with spin–orbit coupling is HSE06's, less the 0.06 eV that the coupling takes from the gap in r²SCAN on this structure.", "The remaining notes are on the crystal's structure and ground state.", "The crystal lies 25 meV per atom above another structure of this formula, one built by analogy in space group C2/m."]}, "run_times": {"this_property": ["HSE06 single point with band energies (20 atoms, 64 k-points, bands at 3 k-points): 2.1 min on 16 vCPUs (AMD EPYC).", "r²SCAN+SOC single point with band energies (20 atoms, 32 k-points, with a search for the band edges over many further k-points): 4.3 min on 16 vCPUs (AMD EPYC).", "Together these used 1.7 vCPU-hours.", "Of these, the runs added for a study of the band edges with spin–orbit coupling (methods run: r²SCAN+SOC) used 69 vCPU-minutes.", "A calculation may also rest on runs that weren't added for it."]}}